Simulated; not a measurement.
{"formula": "Ba3Ti2S7", "space_group": "I4/mmm", "property": "phonon spectrum", "method": {"name": "harmonic phonons by finite displacements in r²SCAN", "program": "Our DFT code for the forces and phonopy 4.13 for the interpolation, with our own scripts for the force constants and sums", "known_error": "In our tests of r²SCAN, 11 of 136 crystals with a measured structure had an imaginary mode, and in 7 crystals whose lowest mode was at 20i to 73i cm⁻¹, VASP's lay within 9 cm⁻¹ of it."}, "notes": ["The force constants are from frozen waves at 4 distinct wavevectors, on a superlattice that is at least 9 Å across.", "The zone's boundary is listed only where a wave doubles the cell.", "The dispersion's lines are in the reciprocal axes of the conventional cell, and run from Γ up to the wave that doubles the primitive cell. A point with * is interpolated, which is least sure for the lowest branches, and can make a real mode imaginary. On a superlattice under 10 Å across, a low mode with * can be off by half or more, as one was in our test of HfVGe. Without the LO–TO splitting, its longitudinal modes may be too low at ζ = 0, and any interpolated point is less sure.", "A negative frequency is an imaginary one.", "Wavevectors q are in the reciprocal axes of the conventional cell."], "caution": "Some of these results are doubtful; see the notes after them.", "structure": {"cell": {"a": 4.796, "c": 25.34}, "sites": [["Ba", "2a", 0, 0, 0], ["Ba", "4e", 0, 0, 0.1812], ["Ti", "4e", 0, 0, 0.4015], ["S", "2b", 0, 0, 0.5], ["S", "4e", 0, 0, 0.3058], ["S", "8g", 0, 0.5, 0.0951]], "relaxed_in": "r²SCAN", "starting_structure": "a calculated one from the Alexandria database"}, "values": {"has_imaginary_modes": true, "most_imaginary_frequency_cm-1": -100, "most_imaginary_at": "Γ", "highest_frequency_cm-1": 426, "optical_frequencies_at_gamma_cm-1": [-100, -100, -77, -77, 52, 52, 58, 58, 81, 94, 95, 95, 114, 114, 122, 126, 126, 140, 140, 141, 150, 153, 159, 159, 166, 238, 260, 297, 297, 300, 300, 326, 330], "frequencies_at_zone_boundary_cm-1": {"q = (0, 0, 1)": [-99, -99, -77, -77, 26, 26, 42, 42, 57, 61, 61, 65, 96, 96, 97, 101, 115, 115, 130, 130, 133, 133, 152, 152, 161, 161, 167, 227, 234, 296, 296, 300, 300, 306, 319, 330], "q = (1/2, 1/2, 0)": [-81, 45, 50, 52, 62, 65, 65, 71, 72, 76, 77, 88, 89, 93, 104, 122, 141, 150, 193, 197, 200, 202, 211, 219, 220, 220, 236, 242, 257, 264, 291, 292, 292, 292, 419, 426], "q = (1/2, 0, 1/2)": [-72, -46, -40, 56, 58, 63, 66, 67, 67, 81, 88, 95, 100, 118, 122, 126, 132, 149, 158, 162, 175, 180, 182, 183, 207, 213, 232, 243, 269, 278, 282, 288, 295, 297, 390, 396]}, "dispersion_cm-1": {"(ζ, 0, 0)": {"ζ = 0": [-100, -100, -77, -77, 0, 0, 0, 52, 52, 58, 58, 81, 94, 95, 95, 114, 114, 122, 126, 126, 140, 140, 141, 150, 153, 159, 159, 166, 238, 260, 297, 297, 300, 300, 326, 330], "ζ = 1/2*": [-72, -46, -39, 56, 58, 63, 67, 67, 67, 81, 87, 95, 100, 115, 122, 129, 132, 148, 157, 162, 175, 179, 183, 183, 208, 213, 232, 243, 269, 278, 282, 288, 294, 298, 390, 396], "ζ = 1": [-99, -99, -77, -77, 26, 26, 42, 42, 57, 61, 61, 65, 96, 96, 97, 101, 115, 115, 130, 130, 133, 133, 152, 152, 161, 161, 167, 227, 234, 296, 296, 300, 300, 306, 319, 330]}, "(ζ, ζ, 0)": {"ζ = 0": [-100, -100, -77, -77, 0, 0, 0, 52, 52, 58, 58, 81, 94, 95, 95, 114, 114, 122, 126, 126, 140, 140, 141, 150, 153, 159, 159, 166, 238, 260, 297, 297, 300, 300, 326, 330], "ζ = 1/4*": [-49, 47, 51, 61, 65, 66, 68, 73, 89, 100, 109, 111, 116, 118, 121, 123, 126, 137, 161, 181, 182, 195, 196, 198, 203, 207, 210, 213, 229, 246, 265, 267, 279, 288, 374, 388], "ζ = 1/2": [-81, 45, 50, 52, 62, 65, 65, 71, 72, 76, 77, 88, 89, 93, 104, 122, 141, 150, 193, 197, 200, 202, 211, 219, 220, 220, 236, 242, 257, 264, 291, 292, 292, 292, 419, 426]}, "(0, 0, ζ)": {"ζ = 0": [-100, -100, -77, -77, 0, 0, 0, 52, 52, 58, 58, 81, 94, 95, 95, 114, 114, 122, 126, 126, 140, 140, 141, 150, 153, 159, 159, 166, 238, 260, 297, 297, 300, 300, 326, 330], "ζ = 1/2*": [-100, -100, -77, -77, 17, 17, 33, 48, 48, 60, 60, 74, 96, 96, 99, 110, 115, 115, 128, 128, 137, 137, 147, 152, 160, 160, 167, 197, 236, 272, 296, 296, 300, 300, 319, 341], "ζ = 1": [-99, -99, -77, -77, 26, 26, 42, 42, 57, 61, 61, 65, 96, 96, 97, 101, 115, 115, 130, 130, 133, 133, 152, 152, 161, 161, 167, 227, 234, 296, 296, 300, 300, 306, 319, 330]}}, "density_of_states": {"bin_width_cm-1": 25, "percent_of_modes": [0, 3, 16, 8, 12, 9, 6, 6, 7, 6, 6, 8, 1, 1, 1, 2, 2, 0], "percent_imaginary": 3.6}, "mean_frequency_cm-1": null, "zero_point_energy_meV_per_atom": null, "vibrational_entropy_J_per_K_mol_atoms": null, "isochoric_heat_capacity_J_per_K_mol_atoms": null}, "ground_state": {"method": "r²SCAN", "program": "our DFT code", "energy_above_hull_meV_per_atom": 38, "magnetic_order": "none"}, "notes_on_the_results": {"notes": ["With so small a gap the electrons are smeared by 0.15 eV, as a metal's are, which can put some of them across it.", "The band gap in r²SCAN is too small for Born charges, so the LO–TO splitting is left out near Γ, and the top of each band of modes may be too low. So may the highest frequency, and any gap between the bands may be too wide or not be real.", "There are imaginary modes at 4 of the 4 wavevectors that were calculated. The lowest calculated mode is 100i cm⁻¹ at Γ. It has 77% of its kinetic energy on Ti and 23% on S, and moves the atoms mostly perpendicular to c. Ti moves furthest. So the crystal would distort at 0 K, unless zero-point motion prevents it. Heat can make such a structure stable, which harmonic phonons can't show.", "The sums over the modes don't count as values, since they need every mode to be real. With every imaginary mode, which is 3.6% of all, taken as a real one of the same size, the sums over the zone give a mean frequency of 163 cm⁻¹, a zero-point energy of 30.2 meV per atom, and at 298 K an entropy of 36.4 and a heat capacity of 23.4 J/(K·mol of atoms).", "The remaining notes are on the crystal's structure and ground state.", "In r²SCAN, a gap as narrow as this crystal's is often half the real one, or less."]}, "run_times": {"this_property": ["Our DFT code, r²SCAN single point (12 atoms, 200 k-points): 26 s on 4 vCPUs (Intel Xeon).", "Our DFT code, r²SCAN single point, 37 runs: from 8 s (12 atoms, 200 k-points) to 1.8 min (24 atoms, 100 k-points) on 16 vCPUs, summing to 28 min.", "phonopy, phonon spectrum and thermal properties from given force constants (12 atoms): 1 s on 4 vCPUs (AMD EPYC).", "phonopy, phonon density of states from given force constants (12 atoms): 2 s on 4 vCPUs (AMD EPYC).", "phonopy, phonon dispersion from given force constants (12 atoms): 2 s on 4 vCPUs (AMD EPYC).", "Together these used 7.6 vCPU-hours."]}}